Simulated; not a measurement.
{"material": "amorphous SiO₂/largely crystalline HfO₂ with an oxide layer of 75% Sm and 25% Ti", "family": "dipole layers between amorphous silica and largely crystalline hafnia", "design": {"dopant": "Ti", "codopant": "Sm", "share": 75}, "added_cations_1e14_per_cm2": {"Sm": 5.44, "Ti": 1.81}, "method": "Learned potentials made this structure. NEP89 quenched the two films, and PET-MAD relaxed them, and then, with every mass set to 25 u, melted the middle of the stack at 5000 K, held it at 3200 K for 4.5 ps, cooled it to 1400 K in 9 ps and then to 100 K, and relaxed it. r²SCAN in our DFT code at 500 eV (PAW, Γ point, dipole correction) then relaxed it for up to 12 steps, towards 0.12 eV/Å. Atoms tagged 0 stayed where the potentials put them, and those tagged 2 moved as one body. The undoped stacks' and crystalline oxides' values were calculated beforehand in our DFT code, with the same PAW files. A threshold shift is the vacuum step of a blank, which is the same stack with a layer of HfO₂, less this stack's. The learned potential is poor for open 4f shells, so it melted Y in place of Sm, and only the DFT relaxation tells the two apart. There Sm is trivalent, with its 4f electrons held in the core, so their levels are left out of the gap.", "check_against_measurements": "This method missed its check: for six elements, differences between mean shifts were 0.32 V off, where 0.25 was allowed and predicting no change gives 0.44. That supports a large change's direction, and not its size. The other quantities are unchecked. No measured shift was compared for Sm. Measured with Ti alone, in other stacks: about +0.25 V for 1 nm of its oxide (Maeng et al., Applied Physics Letters 96, 082905, 2010).", "limits": "There is no silicon channel, gate metal or fixed charge, and the layer was put at the interface by hand. The potentials have no explicit long-range electrostatics. PET-MAD's energies favour large dipoles more than r²SCAN's do, so it probably exaggerates differences between layers. The slab's free faces can set its gap. The melt's height is fixed by an assumed volume for each oxide, which the added thickness mostly repeats.", "note": "This is one small glass. Its step scatters from glass to glass by 0.6 to 1.2 V, depending on the layer, so only the mean of many is a prediction. A state's shares are as our DFT code divides it among the atoms, and another division would give other shares.", "caution": "Some of these results are doubtful; see the notes after them.", "zero_of_the_shifts": "The blank only adds HfO₂ to HfO₂, which should shift nothing, yet its vacuum step lies 0.26 ± 0.05 V from that of the stack with no layer, for an unknown cause. So the zero of these shifts is unsure by about that much, and those from the blank were mostly more negative than the measured ones.", "threshold_shift_of_all_cells_V": {"mean": -0.375, "standard_error": 0.073, "cells": 128, "mean_from_the_stack_with_no_layer": -0.11}, "r2SCAN": {"vacuum_step_hafnia_less_silica_eV": -0.788, "slab_gap_eV": 3.058, "highest_filled_state_shares": {"Si": 0.0, "O": 0.96, "Hf": 0.04, "Ti": 0.0, "Sm": 0.0}, "lowest_empty_state_shares": {"Si": 0.0, "O": 0.21, "Hf": 0.03, "Ti": 0.74, "Sm": 0.02}, "threshold_shift_V": -0.617, "largest_force_left_eV_per_angstrom": 0.133, "dopants": {"Sm": {"effective_coordination_number": 5.22, "oxygen_bond_angstrom": 2.328, "share_of_its_oxygens_on_Si": 0.43, "share_of_its_oxygens_on_Hf": 0.68}, "Ti": {"effective_coordination_number": 4.64, "oxygen_bond_angstrom": 1.875, "share_of_its_oxygens_on_Si": 0.22, "share_of_its_oxygens_on_Hf": 0.67}}, "Si_O_Si_bridges": 41, "oxygens_on_one_Si": 14, "O_O_bonds": 0}, "structure_from_the_learned_potentials": {"cell_angstrom": [10.5, 10.5, 29.0], "elements": "Si O Si O O Si Si O Si O O O O Si O Si O O O O Si O Si O O Si Si Si O O O O Si O O Si O O O Si O O O Si O Si O O O O O O O Si Si O O O O O O O Si Si Si O Si O O Si O O O Hf O O O Hf Hf O Hf O O O O O O O O O O Hf O O O Hf O O O Hf O O O O O Hf O O O Hf O Hf O Hf Hf O Hf O O O O O Hf Hf O Hf Hf O O O Hf O Hf Hf O O Hf O O O Hf O Hf Hf O O O O Ti O O Sm Ti O Sm O O Sm O Sm O O Sm Sm O", "tags": "000011000110111111111010000111101010110101001101010011001110000000001100122111212212122122211111112122112221221221221211122211112212211221222111111111111111111111111", "positions_angstrom": [[4.75, 7.036, 8.56], [2.42, 5.132, 5.814], [0.911, 1.338, 6.079], [9.968, 1.146, 5.31], [8.447, 0.892, 11.92], [7.343, 5.659, 9.245], [4.015, 5.354, 6.192], [6.361, 6.863, 8.77], [9.177, 10.267, 5.743], [10.182, 7.984, 9.746], [3.403, 9.494, 11.774], [8.077, 5.046, 7.913], [2.094, 3.984, 12.767], [3.879, 2.574, 10.316], [6.598, 4.542, 10.176], [8.91, 7.811, 10.738], [3.463, 4.109, 9.8], [9.072, 7.587, 12.352], [4.466, 1.364, 9.372], [2.084, 8.728, 9.51], [2.015, 4.722, 9.273], [4.184, 5.686, 7.801], [3.035, 8.291, 10.779], [8.884, 2.545, 8.025], [4.571, 6.675, 5.404], [6.017, 2.934, 6.167], [1.333, 4.062, 6.408], [7.308, 0.058, 10.949], [2.335, 7.254, 11.905], [7.214, 8.971, 13.837], [2.468, 2.078, 10.98], [9.097, 10.41, 7.383], [1.489, 4.682, 18.651], [2.568, 8.235, 5.423], [0.051, 2.358, 11.988], [8.727, 3.839, 7.052], [0.328, 10.208, 11.984], [7.088, 0.947, 9.598], [7.56, 3.459, 5.962], [8.511, 8.017, 13.85], [10.188, 4.301, 6.414], [5.019, 2.895, 11.429], [1.618, 2.688, 5.573], [0.97, 7.788, 8.776], [1.615, 6.266, 8.925], [10.045, 0.922, 11.402], [4.386, 8.223, 7.5], [8.272, 3.408, 15.167], [6.209, 0.022, 7.419], [9.887, 0.839, 9.81], [0.701, 8.116, 7.241], [10.209, 9.089, 5.223], [0.956, 4.241, 10.413], [1.396, 3.178, 11.554], [6.171, 10.5, 5.789], [0.667, 1.459, 7.679], [8.341, 6.384, 10.262], [5.476, 5.281, 12.608], [4.211, 7.39, 10.047], [5.818, 1.536, 5.328], [7.659, 10.104, 5.213], [1.819, 3.884, 7.929], [4.148, 8.184, 5.877], [5.887, 1.155, 8.529], [1.2, 8.951, 5.937], [4.926, 4.071, 5.774], [9.696, 1.158, 8.269], [5.078, 9.391, 5.288], [9.93, 8.581, 14.48], [6.095, 4.078, 11.659], [1.77, 10.483, 5.949], [5.759, 2.565, 7.738], [3.365, 9.352, 18.372], [4.363, 2.445, 23.363], [0.363, 9.449, 21.774], [1.955, 3.992, 20.061], [1.519, 10.096, 15.21], [4.902, 9.355, 19.636], [7.029, 7.695, 22.26], [8.328, 6.502, 17.737], [4.366, 5.944, 23.362], [3.22, 0.696, 23.784], [9.756, 0.641, 17.792], [5.662, 7.694, 23.732], [7.265, 3.524, 12.672], [0.365, 5.947, 21.774], [5.614, 9.448, 21.776], [3.456, 2.046, 17.501], [0.41, 4.195, 23.729], [8.139, 2.445, 21.971], [8.142, 5.946, 21.969], [4.976, 1.913, 16.182], [8.275, 9.162, 16.665], [9.156, 9.064, 19.391], [6.319, 1.377, 14.548], [7.081, 7.487, 16.725], [8.042, 6.767, 14.859], [1.684, 0.801, 20.03], [8.47, 4.196, 23.782], [2.486, 7.338, 18.544], [5.611, 2.447, 21.776], [3.222, 7.696, 23.784], [0.726, 3.525, 17.893], [4.596, 3.698, 19.481], [0.36, 2.444, 21.771], [9.615, 2.444, 23.359], [3.219, 4.196, 23.787], [4.682, 10.384, 15.913], [5.661, 4.194, 23.732], [9.618, 9.444, 23.362], [7.014, 4.244, 20.078], [9.614, 5.944, 23.359], [0.413, 0.696, 23.731], [6.133, 2.407, 19.615], [1.778, 4.196, 22.258], [2.892, 9.446, 21.972], [3.068, 9.316, 16.233], [5.614, 5.945, 21.775], [3.526, 8.509, 14.295], [0.99, 8.962, 17.558], [0.859, 2.977, 15.144], [8.472, 0.697, 23.786], [4.365, 9.446, 23.361], [7.028, 0.696, 22.261], [4.549, 0.937, 19.804], [7.87, 10.381, 18.35], [10.15, 9.85, 16.045], [7.166, 0.643, 20.119], [2.889, 2.446, 21.973], [2.892, 5.944, 21.972], [8.014, 1.907, 13.866], [5.662, 0.697, 23.733], [1.778, 0.695, 22.257], [0.544, 9.75, 19.416], [3.226, 7.367, 16.655], [8.14, 9.446, 21.978], [1.78, 7.696, 22.258], [1.427, 8.101, 20.108], [8.471, 7.693, 23.786], [0.412, 7.697, 23.73], [7.028, 4.196, 22.258], [3.659, 2.198, 14.67], [3.026, 2.251, 19.387], [5.59, 5.783, 19.7], [4.151, 7.354, 19.774], [6.656, 1.662, 17.747], [5.998, 0.04, 11.789], [6.256, 9.087, 18.205], [4.338, 5.587, 16.462], [6.952, 7.268, 20.142], [9.345, 0.936, 15.07], [3.75, 6.422, 13.415], [2.393, 3.453, 14.523], [7.97, 9.127, 10.556], [9.165, 6.822, 19.656], [5.415, 6.554, 15.263], [2.924, 5.292, 18.014], [5.252, 9.968, 13.647], [0.693, 6.09, 18.758], [9.831, 2.656, 16.536], [5.645, 6.237, 17.749], [3.058, 5.144, 15.053], [6.829, 4.917, 14.493], [1.565, 9.072, 13.185], [5.338, 4.022, 16.077]]}, "structure_after_r2SCAN": {"cell_angstrom": [10.5, 10.5, 29.0], "elements": "Si O Si O O Si Si O Si O O O O Si O Si O O O O Si O Si O O Si Si Si O O O O Si O O Si O O O Si O O O Si O Si O O O O O O O Si Si O O O O O O O Si Si Si O Si O O Si O O O Hf O O O Hf Hf O Hf O O O O O O O O O O Hf O O O Hf O O O Hf O O O O O Hf O O O Hf O Hf O Hf Hf O Hf O O O O O Hf Hf O Hf Hf O O O Hf O Hf Hf O O Hf O O O Hf O Hf Hf O O O O Ti O O Sm Ti O Sm O O Sm O Sm O O Sm Sm O", "tags": "000011000110111111111010000111101010110101001101010011001110000000001100122111212212122122211111112122112221221221221211122211112212211221222111111111111111111111111", "positions_angstrom": [[4.75, 7.036, 8.56], [2.42, 5.132, 5.814], [0.911, 1.338, 6.079], [9.968, 1.146, 5.31], [8.524, 0.735, 11.884], [7.321, 5.625, 9.238], [4.015, 5.354, 6.192], [6.361, 6.863, 8.77], [9.177, 10.267, 5.743], [10.16, 7.979, 9.701], [3.426, 9.322, 11.792], [8.077, 5.046, 7.913], [2.146, 3.884, 12.714], [3.846, 2.535, 10.233], [6.622, 4.461, 10.147], [8.883, 7.782, 10.67], [3.46, 4.104, 9.782], [9.158, 7.6, 12.274], [4.433, 1.314, 9.305], [2.081, 8.726, 9.501], [2.019, 4.739, 9.257], [4.184, 5.686, 7.801], [2.989, 8.195, 10.761], [8.884, 2.545, 8.025], [4.571, 6.675, 5.404], [6.017, 2.934, 6.167], [1.333, 4.062, 6.408], [7.332, 0.024, 10.893], [2.209, 7.097, 11.742], [7.161, 8.846, 13.632], [2.42, 2.045, 10.856], [9.097, 10.41, 7.383], [1.454, 4.214, 18.608], [2.568, 8.235, 5.423], [0.042, 2.35, 11.906], [8.727, 3.839, 7.052], [0.472, 10.235, 11.977], [7.118, 0.963, 9.569], [7.56, 3.459, 5.962], [8.38, 7.824, 13.751], [10.188, 4.301, 6.414], [4.981, 2.799, 11.348], [1.618, 2.688, 5.573], [0.97, 7.788, 8.776], [1.617, 6.272, 8.893], [10.108, 0.879, 11.372], [4.386, 8.223, 7.5], [8.312, 3.049, 15.098], [6.209, 0.022, 7.419], [9.911, 0.776, 9.789], [0.701, 8.116, 7.241], [10.209, 9.089, 5.223], [0.956, 4.272, 10.398], [1.387, 3.152, 11.479], [6.171, 10.5, 5.789], [0.667, 1.459, 7.679], [8.327, 6.338, 10.256], [5.512, 5.085, 12.568], [4.19, 7.326, 10.04], [5.818, 1.536, 5.328], [7.659, 10.104, 5.213], [1.819, 3.884, 7.929], [4.148, 8.184, 5.877], [5.887, 1.155, 8.529], [1.2, 8.951, 5.937], [4.926, 4.071, 5.774], [9.696, 1.158, 8.269], [5.078, 9.391, 5.288], [9.784, 8.252, 14.514], [6.131, 3.901, 11.606], [1.77, 10.483, 5.949], [5.759, 2.565, 7.738], [3.108, 8.899, 18.257], [4.024, 1.935, 23.27], [0.024, 8.939, 21.681], [1.697, 3.534, 20.048], [1.368, 9.711, 15.348], [4.662, 8.902, 19.567], [6.69, 7.185, 22.167], [8.068, 6.059, 17.516], [4.027, 5.434, 23.269], [2.881, 0.186, 23.692], [9.536, 0.191, 17.837], [5.323, 7.184, 23.639], [7.246, 3.231, 12.604], [0.026, 5.437, 21.681], [5.275, 8.938, 21.683], [3.304, 1.312, 17.321], [0.071, 3.685, 23.636], [7.8, 1.935, 21.878], [7.803, 5.436, 21.876], [4.871, 1.506, 16.125], [8.035, 8.8, 16.581], [8.757, 8.59, 19.33], [6.246, 1.141, 14.541], [6.798, 7.154, 16.65], [7.836, 6.554, 14.646], [1.347, 0.283, 19.936], [8.131, 3.686, 23.689], [2.172, 6.974, 18.437], [5.272, 1.937, 21.683], [2.883, 7.186, 23.691], [1.155, 2.853, 17.8], [4.214, 3.117, 19.301], [0.021, 1.934, 21.678], [9.276, 1.934, 23.266], [2.88, 3.686, 23.694], [4.668, 9.948, 15.782], [5.322, 3.684, 23.639], [9.279, 8.935, 23.27], [6.601, 3.765, 19.995], [9.275, 5.434, 23.266], [0.074, 0.187, 23.638], [5.759, 1.912, 19.558], [1.439, 3.686, 22.165], [2.553, 8.936, 21.879], [3.03, 8.941, 16.145], [5.275, 5.435, 21.682], [3.311, 8.129, 14.223], [0.599, 8.394, 17.618], [0.81, 2.564, 14.962], [8.133, 0.188, 23.694], [4.026, 8.936, 23.268], [6.689, 0.186, 22.168], [4.193, 0.429, 19.708], [7.577, 9.956, 18.257], [9.984, 9.411, 16.138], [6.763, 0.094, 20.028], [2.55, 1.936, 21.88], [2.553, 5.435, 21.879], [7.957, 1.541, 13.853], [5.323, 0.187, 23.64], [1.439, 0.185, 22.164], [0.145, 9.24, 19.446], [2.996, 6.95, 16.561], [7.801, 8.936, 21.885], [1.441, 7.186, 22.165], [1.015, 7.506, 20.027], [8.132, 7.183, 23.693], [0.073, 7.187, 23.637], [6.688, 3.686, 22.165], [3.608, 1.763, 14.491], [2.644, 1.7, 19.149], [5.112, 5.308, 19.624], [3.814, 6.985, 19.743], [6.421, 1.231, 17.685], [6.034, 0.118, 11.739], [5.985, 8.641, 18.072], [4.175, 5.248, 16.437], [6.567, 6.782, 20.052], [9.25, 0.553, 15.086], [3.56, 6.017, 13.274], [2.37, 3.051, 14.419], [7.906, 9.064, 10.467], [8.861, 6.276, 19.556], [5.27, 6.232, 15.281], [2.879, 4.977, 18.144], [5.045, 9.763, 13.457], [0.434, 5.447, 18.481], [9.849, 2.256, 16.517], [5.426, 5.874, 17.737], [2.924, 4.72, 15.056], [6.769, 4.559, 14.514], [1.249, 8.706, 13.21], [5.151, 3.632, 16.091]]}, "notes_on_the_results": {"known_limit": "Where our DFT code holds a lanthanide's 4f shell in the core, it uses pslibrary's PAW files with an added f projector. That projector was set by agreement with VASP, so a repeat in VASP isn't wholly independent. "}, "run_times": ["melt and quench of 2 cells with the learned potential PET-MAD, 64 runs (165 atoms): 2,816 to 5,030 s each on 4 vCPUs (AMD EPYC, Intel Xeon).", "r²SCAN relaxation in our DFT code, 128 runs (165 atoms): 167 to 1,316 s each on 16 vCPUs (AMD EPYC, Intel Xeon).", "HSE06 single point in our DFT code, 4 runs (165 atoms): 504 to 948 s each on 16 vCPUs (AMD EPYC, Intel Xeon)."]}